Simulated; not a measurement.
{"formula": "NpOs2", "space_group": "Fd-3m", "property": "a calculation that gave no result", "of": {"calculation": "a slab", "settings": {"faces": 3, "most_electrons": 2100, "hybrid_electrons": 1200, "states": true, "thickness": 12, "hybrid": false}, "face": "(3 1 1)", "cut": "2 of 2"}, "method": {"name": "a slab, for the crystal as relaxed in r²SCAN", "program": "dft"}, "notes": ["The remaining notes are on the crystal's structure and ground state.", "A real form can lie above another if it is made at high pressure or temperature. DFT can also misrank two forms, as r²SCAN puts rutile above anatase, and hcp Co above bcc.", "A partly filled 5f shell has several states in r²SCAN, and a calculation can end in one that is up to 0.1 eV per atom above the lowest, with another gap and another ranking of the magnetic orders. In our tests, r²SCAN's volumes for metals with moments on uranium, plutonium or americium ran from 6% too small to 15% too large.", "The ground state's moments on neptunium are the spins alone, without the orbital moments that spin–orbit coupling brings. The real moments on neptunium, and their order, may be quite different, and in many such metals they vanish.", "DFT can miss strong correlation in the 5f bands of neptunium, so the real states at the Fermi level may be quite different.", "r²SCAN can give a metal moments that are too large, or that the real one lacks, and can choose the wrong order."], "caution": "The crystal's structure or ground state is in some doubt; see the notes after the results.", "structure": {"origin_choice": 2, "cell": {"a": 7.554}, "sites": [["Np", "8a", 0.125, 0.125, 0.125], ["Os", "16d", 0.5, 0.5, 0.5]], "relaxed_in": "r²SCAN", "starting_structure": "a measured one from the Crystallography Open Database"}, "ground_state": {"method": "r²SCAN", "program": "dft", "energy_above_hull_meV_per_atom": 14, "magnetic_order": "ferromagnetic"}, "notes_on_the_results": {"notes": ["The slab of (3 1 1) gave no values. A run needed more time or memory than it was given.", "The remaining notes are on the crystal's structure and ground state.", "The crystal lies 14 meV per atom above another structure of this formula, one built by analogy with a form of CeOs₂, in space group P6_3/mmc."]}, "run_times": {"this_calculation": ["The learned potential PET-OMat, screening and relaxations of candidate slabs, 3 runs (at most 96 atoms): from 42 s (1 face) to 5.8 min (7 faces) on 16 vCPUs (AMD EPYC), summing to 7.6 min.", "r²SCAN relaxation in a fixed cell, with its SCF unconverged, 3 runs (spin-polarised, cell with vacuum): from 26 min (30 atoms, 28 k-points) to 7.3 h (60 atoms, 16 k-points, 3 steps) on 16 vCPUs (AMD EPYC), summing to 9.2 h.", "r²SCAN relaxation in a fixed cell, unfinished (30 atoms, 28 k-points, spin-polarised, cell with vacuum): 5.0 h on 32 vCPUs (AMD EPYC).", "r²SCAN relaxation in a fixed cell, out of memory (60 atoms, 16 k-points, spin-polarised, cell with vacuum): 6 s on 32 vCPUs (AMD EPYC).", "r²SCAN relaxation in a fixed cell, 6 runs (spin-polarised, cell with vacuum): from 3.9 min (18 atoms, 49 k-points, 5 steps) to 2.6 h (36 atoms, 28 k-points, 13 steps) on 16 vCPUs (AMD EPYC), summing to 6.3 h.", "r²SCAN single point, 6 runs (spin-polarised): from 2.3 min (18 atoms, 121 k-points, cell with vacuum) to 98 min (36 atoms, 64 k-points, cell with vacuum) on 16 vCPUs (AMD EPYC), summing to 2.4 h.", "r²SCAN single point, 2 runs (6 atoms, spin-polarised): 4.5 min (1,815 k-points) and 6.2 min (2,178 k-points) on 4 vCPUs (AMD EPYC).", "r²SCAN single point, 2 runs (spin-polarised, cell with vacuum): 19 min (18 atoms, 121 k-points) and 74 min (36 atoms, 66 k-points) on 32 vCPUs.", "r²SCAN single point, with its SCF unconverged (36 atoms, 66 k-points, spin-polarised, cell with vacuum): 76 min on 16 vCPUs (AMD EPYC).", "Together these used 519 vCPU-hours."]}}